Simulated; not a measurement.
{"formula": "CsRbGa2As2O7", "space_group": "Imm2", "property": "orbital make-up of the electronic states", "method": {"name": "r²SCAN, with Löwdin's projections of the states", "program": "our DFT code", "known_error": "In our tests on 61 crystals, our DFT code and VASP agreed within 0.05 eV on a centre and 1 point on a share nine times in ten, but another choice of orbitals often changes a share by 10 to 60% of itself, and typically moves a centre by 0.1 eV, or by 0.3 for an early metal's d and 0.7 for a metal's p."}, "notes": ["Our DFT code projects the states on free atoms' orbitals, made orthogonal by Löwdin's method, and our own script averages over energy, so counts and shares are approximate.", "A shell's centre is the mean energy of the middle 80% of its filled states, over all its element's atoms, and its marks are the means around their 10% and 90% points. Its count includes its share of the bonds, so a formally empty shell has one too.", "What a shell has below the lowest energy that is counted, as in the 2s bands of N, O and F, is left out, so its count can be short.", "The shares of the highest filled and the lowest empty state are means over any states that are degenerate with them. Those within 0.3 eV can differ, since a flatter band nearby can outweigh that state.", "The rest of the states lies in shells that aren't named, such as most elements' outer s, or in no orbital, as between the atoms. At the lowest empty state it is so large that the named shells are a poor description. Most metals' empty p shells aren't projected on, so their neighbours' counts and shares take in part of that weight.", "The empty d shell of Cs isn't projected on, so the other atoms' shares take in part of that weight.", "These states are calculated without spin–orbit coupling, which would split Cs 5p and Rb 4p.", "The remaining notes are on the crystal's structure and ground state.", "The gap in r²SCAN is typically 20 to 30% too narrow, by our tests."], "structure": {"cell": {"a": 5.58, "b": 9.979, "c": 8.884}, "sites": [["Cs", "2a", 0, 0, 0], ["Rb", "2b", 0, 0.5, 0.1546], ["Ga", "4d", 0, 0.3362, 0.7454], ["As", "4d", 0, 0.2103, 0.4167], ["O", "2b", 0, 0.5, 0.8325], ["O", "4d", 0, 0.3498, 0.5384], ["O", "8e", 0.2374, 0.267, 0.2993]], "relaxed_in": "r²SCAN", "starting_structure": "a calculated one from the Open Quantum Materials Database"}, "values": {"filled_shells": {"Cs 5p": {"electrons_per_atom": 5.9, "centre_eV": -6.98, "lower_mark_eV": -7.1, "upper_mark_eV": -6.3}, "Rb 4p": {"electrons_per_atom": 6.0, "centre_eV": -9.61, "lower_mark_eV": -9.7, "upper_mark_eV": -9.5}, "Ga 4s": {"electrons_per_atom": 0.5, "centre_eV": -6.17, "lower_mark_eV": -9.1, "upper_mark_eV": -3.9}, "Ga 4p": {"electrons_per_atom": 0.8, "centre_eV": -3.85, "lower_mark_eV": -6.9, "upper_mark_eV": -2.0}, "As 4s": {"electrons_per_atom": 1.3, "centre_eV": -6.89, "lower_mark_eV": -9.7, "upper_mark_eV": -0.3}, "As 4p": {"electrons_per_atom": 1.8, "centre_eV": -3.54, "lower_mark_eV": -5.6, "upper_mark_eV": -0.3}, "O 2p": {"electrons_per_atom": 5.0, "centre_eV": -2.67, "lower_mark_eV": -6.0, "upper_mark_eV": -0.9}}, "shares_within_0.3_eV_of_the_valence_band_top_percent": {"O 2p": 58, "As 4p": 20, "As 4s": 17, "Ga 4p": 1, "the rest": 5}, "shares_within_0.3_eV_of_the_conduction_band_bottom_percent": {"As 4p": 33, "O 2p": 17, "Ga 4s": 9, "Ga 4p": 2, "the rest": 39}, "shares_of_the_highest_filled_state_percent": {"O 2p": 58, "As 4p": 20, "As 4s": 17, "Ga 4p": 1, "the rest": 3}, "shares_of_the_lowest_empty_state_percent": {"As 4p": 32, "O 2p": 15, "Ga 4s": 6, "Ga 4p": 2, "As 4s": 1, "the rest": 45}}, "ground_state": {"method": "r²SCAN", "program": "our DFT code", "energy_above_hull_meV_per_atom": 1, "magnetic_order": "none"}, "notes_on_the_results": {"notes": ["Energies are from the valence-band top, and states are counted down to −12 eV, or −17 for Cs 5p, Rb 4p, Ga 4s and As 4s. A shell may have gaps between its marks, so its centre is a mean and needn't be a level. Weight in a distant band can pull a mark far out, and the centre too.", "The highest energy at which Cs 5p holds most of the states is −6.75 eV, and the next band begins 0.45 eV above that. The highest energy at which Rb 4p holds most of the states is −9.50 eV, with no empty range between that and the next filled states."]}, "run_times": {"this_property": ["Our DFT code, r²SCAN single point with density of states (13 atoms, 5×5×5 k-mesh, 12×12×12 k-mesh for the density of states): 74 s on 16 vCPUs (Intel Xeon)."]}}